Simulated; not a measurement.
{"formula": "Ti5P3", "space_group": "Pnma", "property": "electron–phonon coupling and superconductivity", "method": {"name": "Harmonic phonons and their coupling to the electrons by linear response in PBEsol, without spin–orbit coupling, and then the isotropic Eliashberg equations, with an assumed μ* of 0.13, the conventional value (arXiv:cond-mat/9604124), which we take at the phonons' root mean square energy", "program": "dft", "known_error": "In our tests on 33 superconductors, which were without spin–orbit coupling, it missed the measured transition temperatures by a factor of about two on average, and 19 values of λ that are inferred from experiment by a factor of 1.4."}, "notes": ["The mesh of phonons stands for a supercell 12 Å wide. The electrons' smearing of 0.4 eV, with which the phonons were calculated, can hide a weak charge-density wave. For the sums over the Fermi surface, the phonons and their coupling were interpolated onto a much denser mesh.", "Our own script gets the gap at 0 K, which is Δ and not 2Δ, from the isotropic transition by Mitrović's fit, the coherence length from that gap, and the penetration depth from λ and the plasma energy, as means over directions for a crystal without defects.", "It's in PBEsol since the DFT code's linear response in r²SCAN, as we've set it up, could have outlasted the time that we give a run."], "caution": "The crystal's structure or ground state is in some doubt; see the notes after the results.", "values": {"electron_phonon_coupling_lambda": 0.56, "lambda_by_the_element_that_moves": {"Ti": 0.41, "P": 0.14}, "three_lowest_branches_share_of_lambda_percent": 11, "most_strongly_coupled_share_of_the_zone_that_gives_half_of_lambda_percent": 43, "superconducting_temperature_K": 2.7, "superconducting_temperature_at_other_mu_star_K": {"0.10": 4.1, "0.16": 1.6}, "superconducting_temperature_anisotropic_K": 2.7, "superconducting_temperature_by_mcmillans_formula_K": 3.0, "superconducting_temperature_by_allen_and_dynes_formula_K": 3.1, "superconducting_gap_meV": 0.41, "gap_spread_percent": 35, "london_penetration_depth_nm": 140, "coherence_length_nm": 57, "sommerfeld_coefficient_with_phonon_enhancement_mJ_per_K2_per_mol_of_formula_units": 18, "states_of_both_spins_at_fermi_level_per_eV_per_atom": 0.61, "plasma_energy_eV": 1.8, "root_mean_square_fermi_speed_1e6_m_per_s": 0.17, "coupling_weighted_logarithmic_mean_phonon_energy_meV": 21, "coupling_weighted_root_mean_square_phonon_energy_meV": 26, "lambda_times_mean_square_phonon_energy_meV2": 370, "phonon_energy_below_which_half_of_lambda_lies_meV": 21, "highest_phonon_energy_meV": 58}, "structure": {"cell": {"a": 9.77, "b": 7.402, "c": 6.489}, "sites": [["Ti", "4c", -0.0001, 0.25, 0.0301], ["Ti", "4c", 0.2074, 0.25, 0.645], ["Ti", "4c", 0.2764, 0.25, 0.1567], ["Ti", "8d", 0.0729, 0.5451, 0.3059], ["P", "4c", 0.0137, 0.25, 0.4229], ["P", "8d", 0.1738, 0.0091, 0.9287]], "relaxed_in": "r²SCAN", "starting_structure": "a calculated one from the Materials Project"}, "ground_state": {"method": "r²SCAN", "program": "dft", "energy_above_hull_meV_per_atom": 22, "magnetic_order": "none"}, "notes_on_the_results": {"notes": ["The values aren't for the structure given, but for the one to which it relaxes again in PBEsol, where its volume is 2.7% smaller.", "The anisotropic transition temperature is from equations that let the gap vary over the Fermi surface, and follow the density of states away from the Fermi level. At a quarter of that temperature, the middle 90% of the states at the Fermi level have gaps of 0.33 to 0.48 meV, a spread of 35% of their mean.", "With an eighth of the points on the mesh for the Fermi surface, λ comes out within 1%, and the transition within 0.1 K. The full mesh's density of states is within 3% of the converged one. The phonons' own mesh wasn't refined. At q = (0, 0.5, 0), q = (0, 0.5, 0.5), q = (0.5, 0, 0), q = (0.5, 0, 0.5), q = (0.5, 0.5, 0) and q = (0.5, 0.5, 0.5) in the reciprocal axes of the cell that is given, where a distortion would double the primitive cell, the phonons are merely interpolated, so an instability there could be missed.", "The remaining notes are on the crystal's structure and ground state.", "Learned potentials relaxed some other structures of this formula and put them higher, and DFT didn't calculate them, so one may still be lower."]}, "run_times": {"this_property": ["PBEsol single point (32 atoms, 24 k-points): 28 s on 4 vCPUs (Intel Xeon).", "PBEsol single point (32 atoms, 200 k-points): 19 s on 16 vCPUs (AMD EPYC).", "PBEsol relaxation (32 atoms, 90 k-points, 6 steps): 21 s on 16 vCPUs (AMD EPYC).", "PBEsol DFPT electron–phonon coupling with its ground state, Boltzmann resistivity and Eliashberg equations (32 atoms, 108 k-points, 4-point q-mesh, 2,048-point fine k- and q-mesh): 7.8 h on 60 vCPUs (Intel Xeon).", "Together these used 467 vCPU-hours."]}}